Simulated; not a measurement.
{"material": "amorphous Al₈₂La₁₈ oxide", "nominal_atomic_percent": {"Al": 32.8, "La": 7.2, "O": 60.0}, "how_its_cells_were_made": "The learned potential PET-MAD-S 1.6 cooled 6 melts of about 100 atoms (starting temperature 3200 to 3700 K) at 69 to 81 K/ps, with its pressure corrected to DFT's, to 45% of their starting temperature, and then to 300 K in a few ps. VASP, in r²SCAN+rVV10 without spin, then relaxed each glass's atoms and volume at 0 K. Springs kept the hot anions from pairing. So fast a quench leaves more disorder than a real glass has, and the composition may really crystallise or unmix.", "cell": "Number 6 of 6. One cell's values scatter about the glass's.", "atoms_in_the_cell": {"Al": 33, "La": 7, "O": 60}, "structure": {"method": "A learned potential's quench, last relaxed in r²SCAN+rVV10 by our DFT code.", "cubic_cell_side_angstrom": 10.574, "positions_angstrom": {"Al": [[4.91, 3.98, 2.99], [1.28, 8.31, 3.13], [3.67, 7.73, 1.22], [7.3, 3.18, 1.79], [3.8, 3.6, 7.58], [8.82, 8.7, 3.57], [6.42, 8.59, 5.77], [9.71, 3.09, 0.47], [4.61, 0.05, 0.38], [0.92, 3.41, 5.69], [9.77, 3.48, 8.21], [8.76, 7.8, 6.8], [1.47, 9.17, 10.43], [10.18, 5.8, 9.66], [10.18, 6.03, 4.32], [5.57, 6.87, 3.15], [6.61, 8.97, 1.14], [0.43, 6.1, 7.02], [9.79, 3.19, 3.18], [3.65, 8.89, 8.18], [9.03, 8.22, 9.49], [8.22, 6.37, 1.64], [6.49, 1.8, 10.02], [3.77, 0.96, 8.34], [2.59, 6.36, 9.16], [3.58, 2.61, 4.83], [7.42, 4.56, 9.2], [5.69, 6.35, 7.55], [6.33, 1.07, 7.05], [4.01, 2.52, 1.02], [4.9, 5.04, 10.17], [1.6, 1.93, 9.9], [2.35, 10.24, 5.53]], "La": [[8.98, 0.08, 0.81], [1.94, 5.02, 1.73], [1.63, 0.97, 2.69], [9.42, 0.45, 6.54], [7.25, 3.97, 5.41], [6.04, 0.75, 3.72], [3.2, 6.54, 5.31]], "O": [[1.84, 0.29, 10.49], [5.0, 4.93, 6.72], [10.4, 9.34, 2.97], [9.09, 4.37, 9.85], [3.84, 6.77, 2.69], [8.84, 9.17, 7.87], [6.65, 7.29, 1.83], [3.21, 3.61, 3.39], [7.41, 1.6, 5.75], [0.92, 5.17, 5.52], [2.57, 2.23, 8.49], [10.35, 9.17, 10.18], [6.14, 3.6, 9.87], [5.28, 2.82, 4.54], [10.47, 2.34, 9.58], [3.86, 0.88, 1.83], [2.46, 8.26, 9.32], [1.24, 6.0, 10.28], [6.27, 5.93, 9.17], [4.44, 10.08, 9.2], [6.39, 0.33, 0.69], [8.08, 2.5, 3.21], [4.54, 7.66, 7.32], [5.68, 2.61, 2.06], [2.05, 8.52, 1.48], [7.19, 1.17, 8.55], [9.16, 6.79, 0.21], [9.98, 7.03, 5.82], [7.47, 4.83, 1.5], [3.9, 6.57, 10.51], [0.69, 2.72, 4.07], [7.63, 9.62, 2.59], [10.24, 1.81, 1.75], [5.78, 5.26, 3.78], [3.27, 0.91, 4.62], [2.36, 8.76, 4.5], [2.22, 2.77, 0.77], [0.32, 4.81, 8.19], [10.33, 2.65, 6.75], [4.82, 2.03, 7.32], [4.82, 9.02, 1.14], [8.09, 4.02, 7.65], [10.23, 4.26, 1.74], [4.6, 1.71, 10.11], [9.62, 6.9, 8.3], [0.7, 0.15, 5.41], [8.2, 8.93, 5.24], [5.47, 7.97, 4.48], [8.95, 6.96, 3.21], [9.27, 4.52, 4.31], [8.04, 2.31, 0.43], [4.31, 4.33, 1.17], [7.68, 8.88, 10.37], [3.59, 4.77, 8.92], [2.71, 3.39, 6.13], [2.06, 6.66, 7.4], [7.07, 7.15, 6.71], [2.99, 10.21, 7.18], [1.05, 6.6, 3.4], [5.85, 10.16, 6.22]]}}, "density": {"method": "The volume that VASP's r²SCAN+rVV10 gave after the learned potential's quench.", "known_error": "It was 4% from the measured density (root mean square) in 45 oxide glasses and dense films.", "g_per_cm3": 3.96}, "thermal_conductivity": {"method": "Calculated by the harmonic theory of Allen and Feldman, in r²SCAN+rVV10 without spin, by our plane-wave PAW DFT code. That relaxed the cell's atoms again at its volume, to 0.003 eV/Å, and found its force constants by perturbation theory, at 500 eV and Γ. They were interpolated to 4×4×4 wavevectors, with the long-ranged forces of the Born charges. A mode's diffusivity sums its couplings to the others by the heat flux, and we gave that sum's delta function a Gaussian's standard deviation of 1.4 meV, which is four spacings of the lower half of the modes. The modes have Bose–Einstein statistics, and the structure is frozen at every temperature. Anharmonicity, the long free paths of sound waves, any electrons' heat and a film's interfaces are left out.", "known_error": "It usually reads low, and it failed its check on films. For about 55 bulk oxide glasses at room temperature, it gave a median 0.8 of the measured value, and 0.65 to 1.1 for eight in ten. About a quarter of those were measured as diffusivities, which we multiplied by our own heat capacities. For 19 oxide and nitride films the median was 0.8 too, but that range was 0.5 to 1.6, and it predicted the changes between one laboratory's films no better than assuming none. In–Zn and In–Ga–Zn oxides read 0.45 to 0.75, and no oxide of Hf or Zr could be checked. Other temperatures are nearly unchecked, and the cold values can be much lower still, as Si₃N₄'s was at 100 K.", "at_300_k_w_per_m_k": 1.17, "along_x_y_and_z_at_300_k_w_per_m_k": [1.16, 1.16, 1.2], "by_temperature_w_per_m_k": {"100 K": 0.468, "150 K": 0.724, "200 K": 0.92, "250 K": 1.07, "300 K": 1.17, "400 K": 1.31, "500 K": 1.39, "600 K": 1.44}}, "dielectric_response": {"method": "Perturbation theory in r²SCAN+rVV10 by our DFT code, on a shifted 2×2×2 mesh, with the ions' part from the harmonic modes at Γ. One soft mode can dominate that part in a cell.", "known_error": "These weren't themselves checked against measurements. In 356 oxide cells both constants were a median 2% above those of a method in VASP, whose static constant erred by about 25% against measured oxides. That one was 1.6 to 1.8 times too high for five of nine films with much La or Zr, and only 0.4 to 0.6 of the four highest measured constants, those of Nb₂O₅, SrTa₂O₆, LaLuO₃ and a bismuth borate.", "electronic_dielectric_constant": 3.13, "static_dielectric_constant": 15.6, "mean_born_charges_e": {"Al": 2.76, "La": 3.96, "O": -1.98}}, "run_times": ["r²SCAN+rVV10 relaxation, perturbation theory with a field and Allen–Feldman sums in our DFT code (100 atoms): 609 s on 16 vCPUs (AMD EPYC)."]}